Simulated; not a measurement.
{"formula": "Zr2Co2Ge", "space_group": "C2/c", "property": "orbital make-up of the electronic states", "method": {"name": "r²SCAN, with Löwdin's projections of the states", "program": "our DFT code", "known_error": "In our tests on 61 crystals, our DFT code and VASP agreed within 0.05 eV on a centre and 1 point on a share nine times in ten, but another choice of orbitals often changes a share by 10 to 60% of itself, and typically moves a centre by 0.1 eV, or by 0.3 for an early metal's d and 0.7 for a metal's p."}, "notes": ["Our DFT code projects the states on free atoms' orbitals, made orthogonal by Löwdin's method, and our own script averages over energy, so counts and shares are approximate.", "A shell's centre is the mean energy of the middle 80% of its filled states, over all its element's atoms, and its marks are the means around their 10% and 90% points. Its count includes its share of the bonds, so a formally empty shell has one too.", "Energies are from the Fermi level, and states are counted down to −12 eV, or −17 for Zr 4d, Ge 4s and Ge 4p. A shell may have gaps between its marks, so its centre is a mean and needn't be a level. Weight in a distant band can pull a mark far out, and the centre too.", "Densities of states are of both spins, and are converged to about 5%, except beside narrow peaks and in dips. Those at the Fermi level are averaged over about 0.1 eV, so beside a steep edge they take in its tail.", "The rest of the states lies in shells that aren't named, such as most elements' outer s, or in no orbital, as between the atoms. Most metals' empty p shells aren't projected on, so their neighbours' counts and shares take in part of that weight.", "The remaining notes are on the crystal's structure and ground state.", "r²SCAN puts the magnetic metals Cr, Fe and Co too low in energy beside many of their compounds, so one that has been made can seem unstable, most of all where that element is among its competing phases."], "caution": "The crystal's structure or ground state is in some doubt; see the notes after the results.", "values": {"filled_shells": {"Zr 4d": {"electrons_per_atom": 3.1, "centre_eV": -2.31, "lower_mark_eV": -5.2, "upper_mark_eV": -0.4}, "Co 3d": {"electrons_per_atom": 7.9, "centre_eV": -2.22, "lower_mark_eV": -3.7, "upper_mark_eV": -0.9}, "Ge 4s": {"electrons_per_atom": 1.4, "centre_eV": -9.58, "lower_mark_eV": -10.4, "upper_mark_eV": -5.0}, "Ge 4p": {"electrons_per_atom": 3.2, "centre_eV": -3.68, "lower_mark_eV": -5.6, "upper_mark_eV": -1.0}}, "states_at_the_fermi_level_per_eV_per_atom": 0.78, "mean_states_per_eV_per_atom_in_ranges_from_the_fermi_level": {"−1.5 to 0 eV": 0.9, "−0.3 to 0 eV": 0.64, "0 to 0.3 eV": 1.01, "0 to 1.5 eV": 0.88}, "shares_at_the_fermi_level_percent": {"Zr 4d": 49, "Co 3d": 35, "Ge 4p": 7, "Ge 4s": 1, "the rest": 9}, "states_at_the_fermi_level_per_eV_per_atom_of_its_element": {"Zr 4d": 0.94, "Co 3d": 0.67, "Ge 4s": 0.026, "Ge 4p": 0.27}}, "structure": {"cell": {"a": 8.863, "b": 5.049, "c": 7.26, "beta": 103.75}, "sites": [["Zr", "8f", 0.1452, 0.1482, 0.1466], ["Co", "8f", 0.1419, 0.3594, 0.5034], ["Ge", "4e", 0, 0.6567, 0.25]], "relaxed_in": "r²SCAN", "starting_structure": "a calculated one from the Alexandria database"}, "ground_state": {"method": "r²SCAN", "program": "our DFT code", "energy_above_hull_meV_per_atom": 111, "magnetic_order": "antiferromagnetic"}, "notes_on_the_results": {"notes": ["Within 1.5 eV of the Fermi level the density of states, per eV and atom and averaged over about 0.1 eV, is highest (1.29) at the lower end of that range. Within 1.5 eV of the Fermi level it is lowest (0.62) at −0.15 eV.", "The remaining notes are on the crystal's structure and ground state.", "DFT often gives a metal weak moments that the real one lacks, so this one's may not be real."]}, "run_times": {"this_property": ["Our DFT code, r²SCAN single point with density of states (20 atoms, 140 k-points, 1,040-point k-mesh for the density of states, spin-polarised): 4.3 min on 16 vCPUs (AMD EPYC)."]}}